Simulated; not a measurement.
{"formula": "La3GaSe6", "space_group": "Cmc2_1", "property": "effective masses", "method": {"name": "r²SCAN+rVV10 without spin–orbit coupling or phonons, as the bare bands' conductivity masses, averaged over each edge's carriers at 300 K", "program": "The DFT code and BoltzTraP2 26.3.1", "known_error": "In our tests against HSE06 with spin–orbit coupling, r²SCAN's mean masses were 8% off for the electrons of 12 semiconductors and 13% off for the holes of nine, which were mostly too light."}, "notes": ["A carrier's mass is the harmonic mean over directions.", "The distance to the next band is the least at one k-point, among the states within 0.1 eV of the edge.", "Coordinates of k are in the reciprocal axes of the conventional cell.", "The remaining notes are on the crystal's structure and ground state.", "The gap in r²SCAN+rVV10 is typically 20 to 30% too narrow, by our tests."], "structure": {"cell": {"a": 11.634, "b": 14.393, "c": 6.98}, "sites": [["La", "4a", 0, 0.102, 0], ["La", "8b", 0.184, 0.4004, 0.0861], ["Ga", "4a", 0, 0.3017, 0.6293], ["Se", "4a", 0, 0.282, 0.2876], ["Se", "4a", 0, 0.459, 0.7649], ["Se", "8b", 0.1611, 0.0278, 0.2933], ["Se", "8b", 0.1643, 0.2379, 0.794]], "relaxed_in": "r²SCAN+rVV10", "starting_structure": "a calculated one from the Open Quantum Materials Database"}, "values": {"electron_mass_mₑ": 0.97, "electron_masses_by_direction_mₑ": {"along a": 0.77, "along c": 0.85, "along b": 1.6}, "electron_density_of_states_mass_mₑ": 2.2, "effective_density_of_conduction_states_at_300_K_per_cm3": 8.3e+19, "conduction_bottom_at": "near k = (0, 0, 0.38)", "distance_to_the_next_conduction_band_eV": 0.0, "hole_mass_mₑ": 1.5, "hole_masses_by_direction_mₑ": {"along c": 0.65, "along a": 3.9, "along b": 6.4}, "hole_density_of_states_mass_mₑ": 2.3, "effective_density_of_valence_states_at_300_K_per_cm3": 8.9e+19, "valence_top_at": "zone-boundary point k = (0, 1, 0)", "distance_to_the_next_valence_band_eV": 0.01}, "ground_state": {"method": "r²SCAN+rVV10", "program": "dft", "energy_above_hull_meV_per_atom": 20, "magnetic_order": "none"}, "notes_on_the_results": {"notes": ["The conduction band comes within 0.02 eV of its bottom at the zone-boundary point k = (0, 1, 0) too."]}, "run_times": {"this_property": ["r²SCAN+rVV10 single point with band energies, 6 runs (20 atoms, 16 k-points): from 16 s (bands at 24 k-points) to 3.5 min (bands at 320 k-points) on 16 vCPUs (AMD EPYC), summing to 12 min.", "r²SCAN+rVV10 single point with band energies (20 atoms, 16 k-points, bands at 1 k-point): 26 s on 4 vCPUs (AMD EPYC).", "BoltzTraP2, band interpolation and Boltzmann transport (20 atoms, 7 bands, 633 irreducible k-points): 8 s on 4 vCPUs (AMD EPYC).", "Together these used 3.2 vCPU-hours."]}}